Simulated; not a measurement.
{"property": "hyperfine couplings of a paramagnetic defect, as ESR and ENDOR would see them", "host": "β-Si₃N₄", "formula": "Si3N4", "defect": "Fe on a site of Si", "symbol": "Fe_Si", "charge": 1, "spin_S": "5/2", "method": "Every coupling is calculated by DFT, and not measured, in the plane-wave PAW program VASP 6.6.1 (a patched build), with the tensors as in Szász, Hornos, Marsman and Gali (Phys. Rev. B 88, 075202). Each is under its method's name: the screened hybrid HSE06; DD-PBE0, an unscreened hybrid with a share of 1/ε∞ = 0.248 of exact exchange (with ε∞ from r²SCAN in our DFT code); the meta-GGA r²SCAN; or the GGA PBEsol. With less exact exchange a trapped carrier tends to spread further. The cell has 168 sites, on r²SCAN's lattice from our DFT code, with the Γ point alone, a cutoff of 400 eV and the PAW files Fe_pv, N and Si_GW. The starting structure and the spin came from an earlier search over sites, shapes and spins, in r²SCAN and HSE06 in our DFT code. HSE06 relaxed it at that spin, aiming at forces under 0.05 eV/Å. Each method was then made self-consistent at that one structure and spin, from HSE06's orbitals. The contact term includes VASP's perturbative term for the core's polarisation at Fe and N, which VASP finds with a GGA's potential in every method. It leaves out the frozen core's polarisation at Si. No zero-field splitting is given, since this method can't give one for spins on heavier atoms or on separate anions. The calculation is scalar-relativistic, with no spin–orbit coupling, and so has no g shift and no orbital term. It has no vibrations either. Nuclear spins, moments and abundances are from EasySpin's table, after Stone (IAEA INDC(NDS)-0658 and 0650).", "lab_check": "For transition-metal guests' own nuclei, the method missed its check against 28 measured couplings: HSE06's median error in a coupling's size was 39%, with 8 within 30%. DD-PBE0's was 39%, r²SCAN's 51% and PBEsol's 48%. Even the 16 d³ and d⁵ ions of V to Fe, which have little orbital moment, were all too small in size in HSE06, by 30 to 57%. The 5 d⁷ and d⁸ ions of Co, Ni and Cu, whose orbital term is left out, were all too large, by 15 to 216%. For nuclei other than transition-metal guests' own, the method passed its check against 73 measured couplings of 45 centres: HSE06's median error in a coupling's size was 7%, with 65 within 30%. DD-PBE0's was 7%, r²SCAN's 10% and PBEsol's 19%. HSE06's median error in 16 measured quadrupole couplings' sizes was 8%, and 58 of 71 centres had the point group of their source's model. Signs weren't checked, and many of the measured values were read from abstracts or from others' tables. Another 8 measured centres have no finished calculation.", "known_error": "In tests in HSE06 on a few centres, the largest coupling of the atom with the most spin changed by up to 7% in a cell twice as large (5 centres, in SiC, AlN, Si₃N₄ and HfO₂), by up to 3% with a higher cutoff and finer grids (9 centres), and by under 1% when relaxed further (10). In the first two of those tests, weaker couplings changed by up to 11% and 6%. All of those were at the Γ point. For five more centres in smaller cells of InGaZnO₄, In₂O₃ and ZnO, three of them at a mean-value point, the higher cutoff and finer grids changed none by over 4%. In narrower gaps the spin reaches further, and the errors are larger: for Se⁺ in Si, in PBEsol, 512 sites on a mesh changed the nearest Si's coupling by about 20%, and a weaker one by over a factor of two. Each PAW file was tested on a few small radicals or free ions, against all-electron X2C in PySCF in the same functional, with the coupling's operator by our own code. Each isotope below has VASP's error in a for the worst test with s-like spin, and for the worst with pure p or d spin, whose a comes from polarisation alone, where there was such a test. Those errors are percentages of the all-electron HSE06 value, and a positive one lies on the side away from zero. With p or d spin, much of r²SCAN's and PBEsol's difference from HSE06 in a is this error in the core's treatment, so b and the atoms' spins compare the functionals more fairly. The field gradients weren't tested in that way. Quadrupole couplings of B, Zn, Ga, Ge and In may be somewhat off. Searching 47 defects again, with three times the random moves, found a state that was over 0.1 eV lower at 5 of their 154 stable charges (3%), all in oxides.", "definitions": "Couplings are for H = S·A·I, with the state's whole spin S, and include the sign of the isotope's magnetic moment. The isotropic part a is the contact term. The axial part b is half of the dipolar principal value of largest size, so an axial tensor has a + 2b along its axis and a − b across it. At g = 2, 28.0 MHz splits a line by 1 mT. Vzz is the electric field gradient's principal value of largest size, and η is |Vxx − Vyy|/|Vzz|. In the methods other than HSE06, b and Vzz are from the principal values whose axes lie nearest to HSE06's. An atom's spin is the net spin, in electrons, of all the space that is nearer to it than to any other atom, so a vacancy's is shared among its neighbours. The parts by angular momentum are those within its PAW sphere, which misses much of a diffuse orbital and can take in some of a neighbour's. Places are in Å from the defect's middle. They and the axes are in the Cartesian frame of the primitive cell below. A small v is a vacancy.", "notes": ["The search's lowest state has opposed spins, whose couplings one determinant can't give, so the state with those spins parallel is given by our choice.", "Another state, with Sz = 3/2, was relaxed too, and in HSE06 lies 0.15 eV below this one, so this isn't HSE06's ground state. That one has opposed spins, and so is a mixture of spin states, whose own energies usually lie further apart.", "In PBEsol a level is partly filled, or a filled one lies above an empty one, so there the state isn't a gapped ground state at this spin.", "Spin lies in the d shell of Fe. Except in high-spin d⁵ and octahedral d³, the missing orbital term can change its couplings by up to a factor of three, or even their sign."], "structure_in_HSE06": {"in_words": "One Fe lies on a 4-fold site of Si, with 4 N at 1.84 to 2.00 Å.", "atoms_as_element_x_y_z_spin": ["Fe 0.00 0.00 0.00 3.83", "N 0.02 0.93 -1.58 0.14", "N 0.02 0.93 1.58 0.14", "N -1.38 -1.22 0.00 -0.18", "N 1.57 -1.23 0.00 0.82"]}, "spin_on_all_atoms_by_element": {"HSE06": {"Fe": 3.83, "N": 1.04, "Si": 0.12}, "DD-PBE0": {"Fe": 3.82, "N": 1.06, "Si": 0.12}, "r²SCAN": {"Fe": 3.54, "N": 1.33, "Si": 0.12}, "PBEsol": {"Fe": 3.08, "N": 1.78, "Si": 0.13}}, "isotopes": {"⁵⁷Fe": {"I": "1/2", "γ/2π_MHz/T": 1.379, "natural_abundance_percent": 2.119, "tests_on_radicals": {"with pure d spin": {"all_electron_a_in_HSE06_MHz": -40.0, "VASP's_error_percent": {"HSE06": -3, "r²SCAN": 23, "PBEsol": 2}}}}, "¹⁴N": {"I": "1", "γ/2π_MHz/T": 3.078, "Q_barn": 0.02044, "natural_abundance_percent": 99.632, "tests_on_radicals": {"with s-like spin": {"all_electron_a_in_HSE06_MHz": 127, "VASP's_error_percent": {"HSE06": 2, "r²SCAN": 13, "PBEsol": 5}}, "with pure p spin": {"all_electron_a_in_HSE06_MHz": 26.2, "VASP's_error_percent": {"HSE06": 6, "r²SCAN": 67, "PBEsol": 22}}, "VASP's_error_in_b_in_HSE06_percent": 3}}, "²⁹Si": {"I": "1/2", "γ/2π_MHz/T": -8.465, "natural_abundance_percent": 4.6832, "tests_on_radicals": {"with s-like spin": {"all_electron_a_in_HSE06_MHz": -416, "VASP's_error_percent": {"HSE06": 1, "r²SCAN": -5, "PBEsol": 2}}, "with pure p spin": {"all_electron_a_in_HSE06_MHz": -145, "VASP's_error_percent": {"HSE06": 3, "r²SCAN": -15, "PBEsol": 8}}, "VASP's_error_in_b_in_HSE06_percent": -1}}}, "about_the_shells": "No symmetry was imposed on the runs. The approximate point group has those of the crystal's operations that keep the nearby atoms within 0.07 Å (0.2 Å in a flexible network, if its bonds match), and the main spins and their couplings within 15%, in HSE06 or on a mesh if one was run. Spins and tensors are averaged over it, since the supercell and its k-point often have less symmetry than the defect. Where they split like nuclei by more than that, the group found is too low. A shell is the nuclei of one element that lie about as far from the defect's middle and whose principal values match within about 5% of the largest, by symmetry or by chance. Its values are their mean, and its place, neighbours and axis are those of one of them. Only the defect's own atoms, those with the most spin and the most strongly coupled are given, and none that lies nearly as close to the defect's image in the next cell. The values are for one frozen structure, whose spin can be gathered on fewer atoms than ESR finds. A real centre that hops or tunnels between like distortions shows their average, and one on another of the host's sites may differ.", "approximate_point_group": "Cs", "shells": [{"nucleus": "⁵⁷Fe", "count": 1, "role": "the defect's own and the one with the most spin in HSE06", "place_Å": "0.00 0.00 0.00", "neighbours": "4 N at 1.84 to 2.00 Å", "spin_on_each_atom": {"HSE06": 3.833, "DD-PBE0": 3.82, "r²SCAN": 3.544, "PBEsol": 3.084}, "spin_in_its_sphere_in_HSE06": {"s": 0.021, "p": 0.081, "d": 3.65}, "isotropic_a_MHz": {"HSE06": -10.9, "DD-PBE0": -10.9, "r²SCAN": -7.99, "PBEsol": -7.79}, "core's_part_of_a_in_HSE06_MHz": -25.1, "axial_b_MHz": {"HSE06": -1.58, "DD-PBE0": -1.64, "r²SCAN": -2.09, "PBEsol": -2.8}, "principal_values_in_HSE06_MHz": [-14.0, -9.72, -8.87], "axis_of_b_in_HSE06": "0.91 0.42 0.00"}, {"nucleus": "¹⁴N", "count": 1, "place_Å": "1.57 -1.23 0.00", "from_the_nearest_atom_with_the_most_spin_Å": 2.0, "neighbours": "2 Si at 1.76 Å and 1 Fe at 2.00 Å", "spin_on_each_atom": {"HSE06": 0.823, "DD-PBE0": 0.827, "r²SCAN": 0.745, "PBEsol": 0.434}, "spin_in_its_sphere_in_HSE06": {"s": 0.029, "p": 0.545}, "isotropic_a_MHz": {"HSE06": 11.5, "DD-PBE0": 11.5, "r²SCAN": 15.2, "PBEsol": 5.5}, "core's_part_of_a_in_HSE06_MHz": -8.04, "axial_b_MHz": {"HSE06": 6.24, "DD-PBE0": 6.27, "r²SCAN": 5.5, "PBEsol": 3.38}, "principal_values_in_HSE06_MHz": [24.0, 7.49, 3.08], "axis_of_b_in_HSE06": "0.00 0.00 1.00", "quadrupole_coupling_eQVzz/h_MHz": {"HSE06": 3.69, "DD-PBE0": 3.72, "r²SCAN": 2.83, "PBEsol": 0.1}, "η_in_HSE06": 0.38}, {"nucleus": "¹⁴N", "count": 1, "place_Å": "-1.38 -1.22 0.00", "from_the_nearest_atom_with_the_most_spin_Å": 1.85, "neighbours": "2 Si at 1.74 Å and 1 Fe at 1.85 Å", "spin_on_each_atom": {"HSE06": -0.183, "DD-PBE0": -0.196, "r²SCAN": 0.018, "PBEsol": 0.166}, "spin_in_its_sphere_in_HSE06": {"p": -0.15}, "isotropic_a_MHz": {"HSE06": 2.25, "DD-PBE0": 2.22, "r²SCAN": 2.6, "PBEsol": 0.53}, "core's_part_of_a_in_HSE06_MHz": 2.14, "axial_b_MHz": {"HSE06": -3.39, "DD-PBE0": -3.52, "r²SCAN": -1.69, "PBEsol": 1.83}, "principal_values_in_HSE06_MHz": [6.96, -4.53, 4.33], "axis_of_b_in_HSE06": "0.01 1.00 0.00", "quadrupole_coupling_eQVzz/h_MHz": {"HSE06": 2.94, "DD-PBE0": 3.06, "r²SCAN": 2.04, "PBEsol": 1.53}, "η_in_HSE06": 0.78}, {"nucleus": "²⁹Si", "count": 2, "place_Å": "-2.17 -1.63 -1.50", "from_the_nearest_atom_with_the_most_spin_Å": 3.1, "neighbours": "4 N at 1.72 to 1.74 Å", "spin_on_each_atom": {"HSE06": 0.014, "DD-PBE0": 0.014, "r²SCAN": 0.014, "PBEsol": 0.012}, "spin_in_its_sphere_in_HSE06": {"s": 0.003, "p": 0.007, "d": 0.002}, "isotropic_a_MHz": {"HSE06": -4.75, "DD-PBE0": -4.82, "r²SCAN": -3.8, "PBEsol": -2.62}, "axial_b_MHz": {"HSE06": -0.54, "DD-PBE0": -0.54, "r²SCAN": -0.56, "PBEsol": -0.54}, "principal_values_in_HSE06_MHz": [-5.83, -4.33, -4.09], "axis_of_b_in_HSE06": "0.63 0.44 0.64"}, {"nucleus": "¹⁴N", "count": 2, "place_Å": "0.02 0.93 1.58", "from_the_nearest_atom_with_the_most_spin_Å": 1.84, "neighbours": "2 Si at 1.70 to 1.72 Å and 1 Fe at 1.84 Å", "spin_on_each_atom": {"HSE06": 0.138, "DD-PBE0": 0.141, "r²SCAN": 0.165, "PBEsol": 0.194}, "spin_in_its_sphere_in_HSE06": {"s": 0.006, "p": 0.074}, "isotropic_a_MHz": {"HSE06": 2.94, "DD-PBE0": 2.91, "r²SCAN": 4.11, "PBEsol": 3.36}, "core's_part_of_a_in_HSE06_MHz": -1.2, "axial_b_MHz": {"HSE06": 1.18, "DD-PBE0": 1.18, "r²SCAN": 1.18, "PBEsol": 1.03}, "principal_values_in_HSE06_MHz": [5.3, 2.01, 1.52], "axis_of_b_in_HSE06": "-0.58 0.37 0.72", "quadrupole_coupling_eQVzz/h_MHz": {"HSE06": -1.16, "DD-PBE0": -1.16, "r²SCAN": -1.03, "PBEsol": -0.65}, "η_in_HSE06": 0.38}, {"nucleus": "²⁹Si", "count": 1, "place_Å": "1.28 -2.96 0.00", "from_the_nearest_atom_with_the_most_spin_Å": 3.23, "neighbours": "4 N at 1.71 to 1.76 Å", "spin_on_each_atom": {"HSE06": 0.009, "DD-PBE0": 0.009, "r²SCAN": 0.007, "PBEsol": 0.012}, "spin_in_its_sphere_in_HSE06": {"s": -0.003, "p": -0.004, "d": 0.008}, "isotropic_a_MHz": {"HSE06": 4.55, "DD-PBE0": 4.54, "r²SCAN": 4.3, "PBEsol": 1.24}, "axial_b_MHz": {"HSE06": -0.41, "DD-PBE0": -0.41, "r²SCAN": -0.36, "PBEsol": -0.37}, "principal_values_in_HSE06_MHz": [5.01, 4.9, 3.73], "axis_of_b_in_HSE06": "-0.08 1.00 0.00"}, {"nucleus": "²⁹Si", "count": 1, "place_Å": "3.15 -0.43 0.00", "from_the_nearest_atom_with_the_most_spin_Å": 3.17, "neighbours": "4 N at 1.72 to 1.76 Å", "spin_on_each_atom": {"HSE06": 0.006, "DD-PBE0": 0.006, "r²SCAN": 0.004, "PBEsol": 0.006}, "spin_in_its_sphere_in_HSE06": {"s": -0.002, "p": -0.005, "d": 0.007}, "isotropic_a_MHz": {"HSE06": 4.3, "DD-PBE0": 4.3, "r²SCAN": 4.24, "PBEsol": 2.53}, "axial_b_MHz": {"HSE06": -0.45, "DD-PBE0": -0.45, "r²SCAN": -0.38, "PBEsol": -0.34}, "principal_values_in_HSE06_MHz": [4.88, 4.61, 3.4], "axis_of_b_in_HSE06": "1.00 0.03 0.00"}, {"nucleus": "²⁹Si", "count": 4, "place_Å": "-0.15 2.64 1.48", "from_the_nearest_atom_with_the_most_spin_Å": 3.03, "neighbours": "4 N at 1.72 to 1.74 Å", "spin_on_each_atom": {"HSE06": 0.016, "DD-PBE0": 0.015, "r²SCAN": 0.017, "PBEsol": 0.02}, "spin_in_its_sphere_in_HSE06": {"s": 0.002, "p": 0.004, "d": 0.006}, "isotropic_a_MHz": {"HSE06": -3.01, "DD-PBE0": -3.01, "r²SCAN": -3.4, "PBEsol": -4.44}, "axial_b_MHz": {"HSE06": -0.61, "DD-PBE0": -0.61, "r²SCAN": -0.6, "PBEsol": -0.61}, "principal_values_in_HSE06_MHz": [-4.22, -2.54, -2.27], "axis_of_b_in_HSE06": "0.00 0.95 0.30"}], "agreement_between_methods": {"about": "Each is against HSE06. The overlap is 1 − Σ|s − s′|/Σ(|s| + |s′|) over all atoms, and is 1 where their spins are the same. The counts and the mean are over the shells above that have a principal value of 5 MHz or more in HSE06, and the mean is of the changes' sizes, in the principal value whose axis lies nearest to that of HSE06's largest. DD-PBE0 has nearly HSE06's share of exact exchange in this host, so their agreement is little test.", "DD-PBE0": {"overlap_of_the_atoms'_spins": 0.99, "shells_with_the_same_sign_of_a": "6 of 6", "same_strongest_shell": true, "mean_change_in_the_largest_principal_value_percent": 1}, "r²SCAN": {"overlap_of_the_atoms'_spins": 0.93, "shells_with_the_same_sign_of_a": "6 of 6", "same_strongest_shell": true, "mean_change_in_the_largest_principal_value_percent": 13}, "PBEsol": {"overlap_of_the_atoms'_spins": 0.77, "shells_with_the_same_sign_of_a": "6 of 6", "same_strongest_shell": false, "mean_change_in_the_largest_principal_value_percent": 48}}, "host_crystal": {"space_group": "P6_3/m", "primitive_cell_Å": ["0.0000 0.0000 -2.9061", "3.8027 -6.5865 0.0000", "-7.6055 0.0000 0.0000"], "supercell_matrix": [[0, 2, 1], [0, 1, -1], [-4, -1, 0]], "nearest_image_Å": 13.2}, "run_times": ["a rough start in PBEsol or PBEsol+U, an HSE06 relaxation, and the couplings in HSE06 and then in the three other methods, in VASP (168 atoms): 7,942 s on 16 vCPUs (AMD EPYC).", "a rough start in PBEsol or PBEsol+U and an HSE06 relaxation of the other state, in VASP (168 atoms): 33,138 s on 16 vCPUs (Intel Xeon)."]}